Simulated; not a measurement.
{"material": "amorphous Al₄₅Sr₃₃Hf₂₂ oxide", "nominal_atomic_percent": {"Al": 18.4, "Hf": 9.0, "O": 59.1, "Sr": 13.5}, "how_its_cells_were_made": "The learned potential PET-MAD-S 1.6 cooled 6 melts of about 98 atoms (starting temperature 3800 to 4400 K) at 84 to 97 K/ps, with its pressure corrected to DFT's, to 45% of their starting temperature, and then to 300 K in a few ps. VASP, in r²SCAN+rVV10 without spin, then relaxed each glass's atoms and volume at 0 K. Springs kept the hot anions from pairing. So fast a quench leaves more disorder than a real glass has, and the composition may really crystallise or unmix.", "cells": 6, "density": {"method": "The volume that VASP's r²SCAN+rVV10 gave after the learned potential's quench.", "known_error": "It was 4% from the measured density (root mean square) in 45 oxide glasses and dense films.", "g_per_cm3": 5.01}, "thermal_conductivity": {"method": "Calculated by the harmonic theory of Allen and Feldman, in r²SCAN+rVV10 without spin, by our plane-wave PAW DFT code. That relaxed each cell's atoms again at its volume, to 0.003 eV/Å, and found its force constants by perturbation theory, at 500 eV and Γ. They were interpolated to 4×4×4 wavevectors, with the long-ranged forces of the Born charges. A mode's diffusivity sums its couplings to the others by the heat flux, and we gave that sum's delta function a Gaussian's standard deviation of 1.1 to 1.2 meV, which is four spacings of the lower half of the modes. The modes have Bose–Einstein statistics, and the structure is frozen at every temperature. Anharmonicity, the long free paths of sound waves, any electrons' heat and a film's interfaces are left out.", "known_error": "It usually reads low, and it failed its check on films. For about 55 bulk oxide glasses at room temperature, it gave a median 0.8 of the measured value, and 0.65 to 1.1 for eight in ten. About a quarter of those were measured as diffusivities, which we multiplied by our own heat capacities. For 19 oxide and nitride films the median was 0.8 too, but that range was 0.5 to 1.6, and it predicted the changes between one laboratory's films no better than assuming none. In–Zn and In–Ga–Zn oxides read 0.45 to 0.75, and no oxide of Hf or Zr could be checked. Other temperatures are nearly unchecked, and the cold values can be much lower still, as Si₃N₄'s was at 100 K.", "numerical_tests": "In tests on three to fourteen oxide cells each, other k-points, a higher cutoff or HSE06 moved the value at 300 K by under 2%. Twice the atoms moved Al₂O₃'s by 2%, and SiO₂'s by −1 ± 8%. VASP's force constants, with our own sum, agreed within 3% in two cells.", "cautions": ["Some of these results are doubtful; see the notes after them."], "at_300_k_w_per_m_k": 0.704, "its_standard_error_over_the_cells": 0.01, "by_cell_at_300_k_w_per_m_k": {"1": 0.681, "2": 0.673, "3": 0.717, "4": 0.697, "5": 0.727, "6": 0.726}, "thermal_diffusivity_at_300_k_mm2_per_s": 0.326, "by_temperature_w_per_m_k": {"100 K": 0.366, "150 K": 0.496, "200 K": 0.589, "250 K": 0.655, "300 K": 0.704, "400 K": 0.765, "500 K": 0.801, "600 K": 0.822}, "notes_on_the_results": {"cautions": ["In cell 1, some interpolated modes away from Γ are imaginary, and are left out."]}}, "minimum_thermal_conductivity": {"method": "Cahill and Pohl's formula, for comparison, with the speeds of sound from Voigt's averages of VASP's r²SCAN+rVV10 elastic constants. For those a learned potential proposed how the ions follow a strain.", "known_error": "For about 75 oxides and nitrides, the value at 300 K was a median 1.0 times the measured one, and 0.7 to 1.6 for eight in ten. Such cells' Young's moduli average about a fifth under the measured ones, so the speeds are probably a tenth low.", "longitudinal_and_transverse_speeds_km_per_s": [5.04, 2.71], "at_300_k_w_per_m_k": 0.9, "at_high_temperature_w_per_m_k": 1.0}, "thermodynamics": {"method": "Our harmonic sums over the same r²SCAN+rVV10 modes of our DFT code, at constant volume.", "known_error": "They weren't checked against measurements. They leave out anharmonicity, expansion, the glass transition and the configurational entropy.", "heat_capacity_j_per_g_k": {"100 K": 0.185, "150 K": 0.271, "200 K": 0.339, "250 K": 0.392, "300 K": 0.431, "400 K": 0.485, "500 K": 0.516, "600 K": 0.536}, "vibrational_entropy_at_300_k_j_per_k_and_mole_of_atoms": 19.8, "zero_point_energy_mev_per_atom": 72.5}, "vibrations": {"method": "Our sums over the same harmonic r²SCAN+rVV10 modes and Allen–Feldman diffusivities of our DFT code, with the cells pooled. A participation ratio is 1 where all atoms share a mode's energy equally.", "known_error": "They weren't checked against measurements. In four cells of various glasses, VASP's wavenumbers agreed within about 5 cm⁻¹ (root mean square). So small a cell describes the lowest band poorly, and overstates a localised mode's participation ratio.", "columns": ["per cent of the modes", "their mean diffusivity in mm²/s", "per cent of the conductivity at 300 K", "their mean participation ratio at Γ", "per cent of the infrared intensity at Γ, by the Born charges of every cell"], "by_wavenumber_per_cm": {"0 to 100": [10.3, 0.526, 22.6, 0.2, 1.3], "100 to 200": [18.6, 0.357, 26.6, 0.3, 5.6], "200 to 300": [14.9, 0.309, 17.2, 0.42, 9.8], "300 to 400": [13.6, 0.309, 14.1, 0.37, 12.4], "400 to 500": [11.1, 0.266, 8.6, 0.31, 13.9], "500 to 600": [8.0, 0.198, 3.9, 0.23, 12.2], "600 to 700": [8.1, 0.209, 3.4, 0.22, 15.3], "700 to 800": [7.1, 0.188, 2.1, 0.19, 15.7], "800 to 900": [6.3, 0.186, 1.5, 0.14, 10.6], "900 to 1000": [1.7, 0.093, 0.2, 0.05, 2.9], "1000 to 1100": [0.1, 0.023, 0.0, 0.02, 0.3]}}, "dielectric_response": {"method": "Perturbation theory in r²SCAN+rVV10 by our DFT code, on a shifted 2×2×2 mesh, with the ions' part from the harmonic modes at Γ. One soft mode can dominate that part in a cell, so these are medians over every cell.", "known_error": "These weren't themselves checked against measurements. In 356 oxide cells both constants were a median 2% above those of a method in VASP, whose static constant erred by about 25% against measured oxides. That one was 1.6 to 1.8 times too high for five of nine films with much La or Zr, and only 0.4 to 0.6 of the four highest measured constants, those of Nb₂O₅, SrTa₂O₆, LaLuO₃ and a bismuth borate.", "electronic_dielectric_constant": 3.12, "static_dielectric_constant": 11.5, "mean_born_charges_e": {"Al": 2.63, "Hf": 4.28, "O": -2.03, "Sr": 2.47}}, "run_times": ["r²SCAN+rVV10 relaxation, perturbation theory with a field and Allen–Feldman sums in our DFT code, 6 runs (97 to 100 atoms): 499 to 635 s each on 16 vCPUs (AMD EPYC)."]}